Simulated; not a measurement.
{"formula": "Na2In2GeS6", "space_group": "Cc", "property": "the band gap in LAK, TASK, mTASK or HLE17, semilocal stand-ins for a hybrid", "method": {"name": "a meta-GGA made for gaps, starting from the crystal as relaxed in r²SCAN+rVV10", "program": "VASP 6.6.1", "settings": {"functional": "HLE17"}, "run_in": "HLE17", "in_general": "Each meta-GGA is self-consistent on the ground state's structure and magnetic order, without spin–orbit coupling. Against measured gaps, our mean signed errors for s–p semiconductors and for insulators over 4.5 eV were: TASK +0.1 and −0.5 eV, mTASK +0.4 and +0.5, LAK −0.2 and −2.4, HLE17 −0.3 and −1.7, and r²SCAN −0.6 and −2.5. All were low for oxides with empty d shells, and TASK averaged −0.7 in oxides and fluorides. VASP gives the levels, and our own scripts find the band edges. Any check in GPAW calls Libxc through a wrapper of our own for LAK and HLE17, and makes some of its PAW files afresh.", "caveats": ["HLE17's authors scaled its exchange and correlation empirically, partly to match semiconductors' measured band gaps, and this crystal may have been among those used."]}, "structure": {"cell": {"a": 12.164, "b": 7.771, "c": 12.294, "beta": 109.05}, "sites": [["Na", "4a", 0, 0.0754, 0], ["Na", "4a", 0.2203, 0.3023, 0.6684], ["In", "4a", 0.0396, 0.4184, 0.3131], ["In", "4a", 0.3543, 0.0649, 0.0073], ["Ge", "4a", 0.2927, 0.2241, 0.2538], ["S", "4a", 0.02, 0.2758, 0.4832], ["S", "4a", 0.2156, 0.0022, 0.8099], ["S", "4a", 0.2173, 0.2526, 0.0655], ["S", "4a", 0.251, 0.4558, 0.3399], ["S", "4a", 0.4169, 0.1965, 0.626], ["S", "4a", 0.4843, 0.2294, 0.3021]], "relaxed_in": "r²SCAN+rVV10", "starting_structure": "a measured one from the Crystallography Open Database"}, "values": {"band_gap_in_HLE17_in_eV": 2.86, "excess_of_the_least_direct_gap_over_the_band_gap_in_HLE17_in_eV": 0}, "notes_on_the_results": {"notes": ["Band gap in HLE17, by VASP, on the structure that r²SCAN+rVV10 gave: 2.86 eV, direct, at Γ.", "Band gap in r²SCAN+rVV10 itself, by our DFT code in the ground state: 2.71 eV, direct, at Γ."]}, "run_times": {"this_calculation": ["VASP, HLE17 ground state and band-edge search (22 atoms, 24 k-points): 24 min on 16 vCPUs (AMD EPYC)."]}}